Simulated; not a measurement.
{"formula": "KCaBO3", "space_group": "P6_3/mmc", "property": "effective masses", "method": {"name": "r²SCAN without spin–orbit coupling or phonons, as the bare bands' conductivity masses, averaged over each edge's carriers at 300 K", "program": "The DFT code and BoltzTraP2 26.3.1", "known_error": "In our tests against HSE06 with spin–orbit coupling, r²SCAN's mean masses were 8% off for the electrons of 12 semiconductors and 13% off for the holes of nine, which were mostly too light."}, "notes": ["A carrier's mass is the harmonic mean over directions.", "The distance to the next band is the least at one k-point, among the states within 0.1 eV of the edge.", "The remaining notes are on the crystal's structure and ground state.", "The gap in r²SCAN is typically 20 to 30% too narrow, by our tests."], "values": {"electron_mass_mₑ": 0.56, "electron_masses_by_direction_mₑ": {"in the ab plane": 0.75, "along c": 0.37}, "electron_density_of_states_mass_mₑ": 0.58, "effective_density_of_conduction_states_at_300_K_per_cm3": 1.1e+19, "conduction_bottom_at": "Γ", "distance_to_the_next_conduction_band_eV": 1.9, "hole_mass_mₑ": 1.8, "hole_masses_by_direction_mₑ": {"in the ab plane": 1.3, "along c": 11}, "hole_density_of_states_mass_mₑ": 2.5, "effective_density_of_valence_states_at_300_K_per_cm3": 9.9e+19, "valence_top_at": "Γ", "distance_to_the_next_valence_band_eV": 0.0}, "structure": {"cell": {"a": 5.476, "c": 6.213}, "sites": [["K", "2c", "1/3", "2/3", 0.25], ["Ca", "2a", 0, 0, 0], ["B", "2d", "1/3", "2/3", 0.75], ["O", "6h", 0.8129, 0.6258, 0.25]], "relaxed_in": "r²SCAN", "starting_structure": "a calculated one from the Alexandria database"}, "ground_state": {"method": "r²SCAN", "program": "dft", "energy_above_hull_meV_per_atom": 0, "magnetic_order": "none"}, "run_times": {"this_property": ["r²SCAN single point with band energies, 3 runs (12 atoms, 100 k-points): from 7 s (bands at 40 k-points) to 22 s (bands at 78 k-points) on 4 vCPUs (Intel Xeon), summing to 47 s.", "r²SCAN single point with band energies, 2 runs (12 atoms, 100 k-points, bands at 320 k-points): 9 to 12 s each on 16 vCPUs (Intel Xeon).", "BoltzTraP2, band interpolation and Boltzmann transport (12 atoms, 3 bands, 142 irreducible k-points): 3 s on 4 vCPUs (AMD EPYC).", "Together these used 8.9 vCPU-minutes."]}}